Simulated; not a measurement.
{"material": "amorphous Hf₄₃Zr₃₉Ta₁₈ oxide", "family": "amorphous high-κ oxides", "design": {"base": "Hf", "second": "Ta", "second_percent": 18, "third": "Zr", "third_percent": 39, "fourth": null, "fourth_percent": 0, "nitrogen": 0}, "nominal_atomic_percent": {"Hf": 13.92, "O": 67.64, "Ta": 5.83, "Zr": 12.62}, "method": "One cell of this glass, which learned potentials quenched from the melt and DFT then relaxed. One cell's values scatter about the glass's. Springs kept the hot anions from pairing. So fast a quench leaves more disorder than a real glass has, and the composition may really crystallise or unmix. VASP then calculated the cells in r²SCAN+rVV10 at one k-point, without spin. A cell counts as relaxed if no force is over 0.15 eV/Å. A learned potential proposes how the ions follow a strain or a field, and directions in which it slides are pinned. That can leave one cell's modulus a fifth too high. The moduli are Voigt's averages, an upper bound. Neighbours are counted within 1.32 times the cation's usual distance to its three nearest anions, and their means are over the cations. The mean bond length averages each kind of bond's median. The formation energy is from the elements' crystals and molecules, whose runs had their own cutoff and k-meshes, with no correction. The electrons' responses are plain r²SCAN's. The spectrum is of independent electrons on a finer mesh, with the empty bands raised by HSE06's shift. Tauc's line is fitted where α is 30,000 to 200,000 per cm, and no gap is given where it ends well below the cells' lowest transitions. The index is at 633 nm, from ε∞ in a finite field, with that spectrum's dispersion.", "check_against_measurements": {"summary": "Against measurements on dense films and bulk glasses of oxides and oxynitrides, this method's mean error, and its root-mean-square error in a change, were: density 1% low and 5% (45 cases); Young's modulus 18% low and 21% (29 cases); index 1% high and 3% (34 cases); dielectric constant κ 3% low and 37% (76 cases); Tauc gap 13% low and 23% (31 cases, and 1 with no value). Over amorphous materials of all sorts, they were 1% high and 2% for 50 bond lengths, and 1% high and 13% for 53 coordination numbers. No formation energy or thermal conductivity was compared.", "properties": {"density": {"bar": "met", "least_change_taken_as_resolved": "12%"}, "Young's modulus": {"bar": "missed, with an error in a change of 21% (23% among films), against a bar of 11% and 64% for predicting no change", "least_change_taken_as_resolved": "26%"}, "refractive index": {"bar": "missed, with an error in a change of 4.1% among films, against a bar of 3.5% and 19% for predicting no change", "least_change_taken_as_resolved": "7%"}, "dielectric constant κ": {"bar": "missed, with an error in a change of 37% (45% among films), against a bar of 15% and 90% for predicting no change", "least_change_taken_as_resolved": "57%"}, "Tauc gap": {"bar": "missed, with an error in a change of 23%, against a bar of 9% and 39% for predicting no change", "least_change_taken_as_resolved": "26%"}, "mean bond length": {"bar": "missed, with an error in a change of 2.7% among films, against a bar of 2% and 22% for predicting no change", "least_change_taken_as_resolved": "4%"}, "mean coordination number": {"bar": "missed, with an error in a change of 13% (15% among films), against a bar of 10% and 69% for predicting no change", "least_change_taken_as_resolved": "17%"}}}, "known_limit": "In the comparison with measurements, five of nine films with much La or Zr had a calculated κ of 1.6 to 1.8 times the measured one, though two of LaLuO₃ had a third too little. So a rise in κ that comes from adding either may not be real.", "atoms_in_the_cell": {"Hf": 14, "O": 69, "Ta": 6, "Zr": 13}, "density_g_per_cm3": 7.583, "youngs_modulus_gpa": 134.73, "mean_coordination": 6.273, "mean_bond_length_angstrom": 2.089, "formation_energy_ev_per_atom": -3.55, "static_dielectric_constant": 20.4, "refractive_index": 2.135, "tauc_gap_ev": 5.008, "bulk_modulus_gpa": 104.624, "shear_modulus_gpa": 52.409, "electronic_dielectric_constant": 4.404, "hse06_gap_between_levels_at_gamma_ev": 4.996, "failures": [], "structure_from_the_learned_potential": {"cubic_cell_side_angstrom": 10.893, "positions_angstrom": {"Hf": [[2.795, 3.155, 1.954], [2.031, 8.065, 7.597], [9.315, 9.364, 4.262], [6.515, 6.606, 4.413], [1.356, 0.212, 2.133], [3.921, 8.715, 4.57], [5.593, 7.174, 1.341], [8.919, 4.226, 9.914], [10.334, 2.1, 4.612], [3.772, 10.647, 8.424], [5.359, 7.582, 7.458], [6.71, 10.196, 6.014], [1.556, 2.663, 9.607], [1.103, 8.094, 2.82]], "O": [[0.743, 6.595, 7.091], [2.161, 1.699, 0.521], [10.645, 7.711, 4.568], [8.921, 1.746, 3.168], [10.32, 0.361, 8.409], [5.313, 9.853, 7.372], [3.533, 3.463, 8.876], [2.62, 10.065, 6.799], [4.492, 2.894, 0.709], [10.522, 2.871, 10.389], [9.204, 4.022, 7.854], [4.117, 4.75, 2.467], [9.359, 7.609, 8.449], [1.102, 4.173, 8.452], [0.102, 2.288, 6.651], [6.595, 8.037, 8.893], [8.229, 7.516, 3.844], [2.532, 7.017, 3.922], [2.051, 4.285, 0.236], [8.063, 2.249, 9.303], [1.815, 6.957, 1.133], [8.549, 2.573, 5.725], [3.317, 1.025, 2.544], [6.549, 5.759, 2.444], [5.887, 8.337, 5.511], [1.171, 9.137, 9.248], [7.887, 3.598, 0.699], [1.355, 9.337, 1.02], [7.508, 10.363, 4.044], [8.512, 8.933, 6.153], [2.362, 4.61, 5.867], [7.128, 8.162, 0.76], [5.172, 0.893, 9.502], [9.488, 5.89, 6.061], [9.768, 8.299, 0.051], [10.018, 0.177, 5.415], [4.779, 10.689, 4.742], [3.513, 7.685, 6.268], [10.74, 0.485, 0.71], [6.134, 2.46, 2.871], [5.084, 7.738, 3.251], [10.459, 5.477, 10.46], [4.439, 5.788, 8.065], [4.784, 5.303, 5.029], [7.473, 0.478, 7.414], [8.341, 9.928, 9.709], [3.193, 10.357, 10.408], [3.302, 3.025, 4.016], [0.57, 2.019, 2.721], [4.093, 8.225, 0.639], [5.953, 0.064, 1.052], [0.356, 9.065, 6.785], [6.143, 3.579, 7.071], [10.649, 4.136, 4.718], [2.286, 6.766, 9.492], [3.703, 8.585, 8.792], [1.65, 4.681, 2.794], [2.075, 1.097, 8.437], [8.212, 0.987, 0.822], [10.075, 4.321, 2.045], [3.935, 1.944, 6.349], [10.771, 9.857, 2.994], [2.453, 9.587, 3.453], [7.812, 4.919, 4.386], [7.884, 5.913, 9.992], [1.607, 0.952, 4.924], [6.766, 6.274, 6.508], [10.514, 6.753, 2.261], [5.17, 5.551, 0.133]], "Ta": [[8.104, 7.79, 10.056], [0.519, 5.417, 1.12], [3.102, 5.184, 4.122], [2.498, 8.381, 10.62], [3.432, 1.259, 4.7], [9.908, 7.672, 6.743]], "Zr": [[3.579, 5.222, 9.853], [4.233, 0.857, 0.493], [0.365, 4.579, 6.716], [9.024, 1.755, 7.539], [7.166, 0.578, 9.96], [7.148, 0.846, 2.566], [9.604, 5.766, 3.846], [4.253, 3.971, 6.968], [10.419, 9.977, 10.185], [9.77, 2.268, 1.349], [7.768, 4.455, 6.366], [6.067, 4.013, 1.583], [0.838, 0.23, 6.873]]}}, "structure_relaxed_by_dft": {"cubic_cell_side_angstrom": 10.876, "positions_angstrom": {"Hf": [[2.796, 3.16, 1.956], [2.021, 8.033, 7.591], [9.305, 9.352, 4.254], [6.494, 6.599, 4.409], [1.352, 0.227, 2.144], [3.913, 8.706, 4.582], [5.594, 7.179, 1.347], [8.895, 4.229, 9.893], [10.325, 2.09, 4.587], [3.767, 10.635, 8.383], [5.348, 7.563, 7.458], [6.715, 10.171, 6.006], [1.542, 2.642, 9.596], [1.106, 8.096, 2.824]], "O": [[0.734, 6.572, 7.077], [2.177, 1.694, 0.511], [10.64, 7.722, 4.569], [8.903, 1.726, 3.157], [10.312, 0.377, 8.406], [5.311, 9.827, 7.36], [3.526, 3.444, 8.889], [2.625, 10.04, 6.747], [4.49, 2.906, 0.703], [10.502, 2.876, 10.37], [9.188, 4.021, 7.836], [4.12, 4.737, 2.476], [9.301, 7.566, 8.423], [1.117, 4.153, 8.43], [0.104, 2.281, 6.628], [6.561, 8.016, 8.919], [8.224, 7.499, 3.849], [2.539, 7.025, 3.918], [2.036, 4.276, 0.241], [8.052, 2.25, 9.29], [1.814, 6.965, 1.124], [8.536, 2.556, 5.708], [3.311, 1.038, 2.542], [6.557, 5.763, 2.44], [5.877, 8.325, 5.508], [1.187, 9.136, 9.224], [7.889, 3.579, 0.707], [1.373, 9.346, 1.027], [7.502, 10.34, 4.041], [8.496, 8.922, 6.145], [2.365, 4.599, 5.871], [7.156, 8.164, 0.807], [5.151, 0.907, 9.461], [9.466, 5.866, 6.03], [9.798, 8.264, 0.029], [9.999, 0.168, 5.415], [4.794, 10.679, 4.728], [3.511, 7.656, 6.269], [10.727, 0.496, 0.709], [6.114, 2.452, 2.882], [5.083, 7.743, 3.248], [10.439, 5.478, 10.425], [4.435, 5.762, 8.068], [4.782, 5.308, 5.01], [7.464, 0.461, 7.445], [8.34, 9.892, 9.702], [3.192, 10.343, 10.363], [3.275, 3.026, 4.021], [0.57, 2.042, 2.703], [4.114, 8.242, 0.625], [5.925, 0.059, 1.039], [0.344, 9.044, 6.802], [6.118, 3.562, 7.053], [10.64, 4.114, 4.701], [2.276, 6.754, 9.472], [3.696, 8.566, 8.767], [1.651, 4.702, 2.79], [2.074, 1.092, 8.411], [8.184, 0.974, 0.811], [10.051, 4.336, 2.036], [3.907, 1.92, 6.352], [10.753, 9.856, 2.986], [2.457, 9.59, 3.46], [7.785, 4.9, 4.371], [7.848, 5.901, 10.013], [1.586, 0.946, 4.891], [6.758, 6.266, 6.505], [10.51, 6.76, 2.267], [5.164, 5.551, 0.153]], "Ta": [[8.096, 7.782, 10.063], [0.514, 5.42, 1.109], [3.091, 5.183, 4.123], [2.506, 8.38, 10.602], [3.424, 1.245, 4.68], [9.885, 7.642, 6.725]], "Zr": [[3.576, 5.216, 9.856], [4.221, 0.868, 0.467], [0.362, 4.556, 6.702], [9.011, 1.752, 7.526], [7.147, 0.57, 9.908], [7.114, 0.825, 2.556], [9.578, 5.755, 3.828], [4.221, 3.942, 6.981], [10.416, 9.969, 10.167], [9.731, 2.264, 1.337], [7.742, 4.438, 6.344], [6.066, 4.014, 1.593], [0.835, 0.218, 6.849]]}}, "run_times": ["melt and quench on the learned potential PET-MAD-S 1.6 (with VASP's single points, to correct its pressure), 6 runs (99 to 102 atoms): 4,532 to 11,235 s each on 4 vCPUs (AMD EPYC, Intel Xeon).", "r²SCAN+rVV10 relaxation in VASP, 6 runs (99 to 102 atoms): 273 to 504 s each on 16 vCPUs (AMD EPYC, Intel Xeon).", "r²SCAN response to a field in VASP, 4 runs (99 to 102 atoms): 836 to 2,728 s each on 16 vCPUs (AMD EPYC, Intel Xeon).", "r²SCAN+rVV10 force constants in VASP, 4 runs (99 to 102 atoms): 440 to 949 s each on 16 vCPUs (AMD EPYC, Intel Xeon).", "r²SCAN+rVV10 elastic constants in VASP, 6 runs (99 to 102 atoms): 639 to 2,697 s each on 16 vCPUs (AMD EPYC).", "HSE06 levels in VASP, 4 runs (99 to 102 atoms): 194 to 345 s each on 16 vCPUs (AMD EPYC, Intel Xeon).", "r²SCAN optical spectrum in VASP, 4 runs (99 to 102 atoms): 977 to 1,874 s each on 16 vCPUs (AMD EPYC)."]}